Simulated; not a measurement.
{"subject": "Diffusion of Ar along the coincidence interface of Cu(111) with bcc Ta(110)", "series": ["Solutes and the host's own atoms diffusing along the coincidence interface of Cu(111) with bcc Ta(110), in which the moving element changes", "Diffusion of Ar along interfaces of Cu (fcc), in which the liner or cap changes"], "method": "Plane-wave PAW r²SCAN, at a cutoff of 450 eV, with no spin–orbit coupling, zero-point energy, tunnelling or entropy. The periodic cell has 138 sites and one defect, 8.8 Å from its images. Its size is fixed, as are the atoms at its second interface, 14.7 Å away through the Cu and 9.3 Å on the other side. The perfect crystal's cell has 108 sites, and meshes that are about as dense. A learned potential proposed the defect's forms and the hops between them, some of several atoms at once, from 4.5 Å into the Cu, where heights are negative, to 1.0 Å beyond the interface. The guest wasn't tried on the sites of the Ta or inside that, where it may lie lower. An optimiser of ours then relaxed on r²SCAN's forces the forms that might be lowest, and the forms and saddles of the lowest routes, aiming at 0.03 eV/Å, on 5 k-points and with a Gaussian smearing of 0.25 eV. Those runs had no spin. Hops in which atoms pass from site to site in a ring round the cell were left out. Each relaxed hop was traced from end to end, in steps that move no atom by more than about 1 Å, so a short one may have no points but its ends and its top. No frequencies were calculated. Each energy is a single point on 31 k-points, with a search for lower electronic states, extrapolated from a smearing of 0.15 eV. There the program solves a few k-points and interpolates to the rest, and the search's trials take a coarser mesh. The other methods are such single points on r²SCAN's deciding structures, on 31 k-points, scaled to their own volume of Cu: PBEsol (360 eV, lengths × 0.9964) and RPBE (360 eV, lengths × 1.0269). Lengths, charges and moments are r²SCAN's. A route is a chain of hops that carries Ar on without end, at least partly along the named direction, and its migration barrier is its highest point over that defect's lowest form. A guest and its vacancy or extra atom travel together, within about half the cell's width, so routes on which they part are left out. Each activation energy counts from the lowest state in its own cell, so where the interface binds the mover it can have a higher one than the crystal and still carry more. An activation energy adds the cost of forming that defect from the lowest state of Ar in the same cell, with the host's atoms taken from or given to the perfect crystal.", "known_errors": "In random cases without a gap, a second search, twice as hard and on another potential, changed the easiest direction's value by 0.03 eV on average (2% of the mean value), and by over 0.1 eV in 4 of 32, and the other direction's by 0.02 eV on average (1% of the mean value), and by over 0.1 eV in 3 of 32. In tests, mostly of metals' grain boundaries, a new search in a cell of about twice the area changed the easiest direction's value by 0.15 eV on average (8% of the mean value), and by over 0.1 eV in 7 of 12, and the other direction's by 0.13 eV on average (6% of the mean value), and by over 0.1 eV in 3 of 11. One ordered boundary or interface at 0 K isn't a real one, which is more disordered and has many routes.", "lab_check": "This sort missed its lab check, of activation energies along wires' interfaces. Differences between liners or caps were off by 0.39 eV, or 128% of their measured size. Real liners and caps are often amorphous, and ours are crystals.", "clean_interface": {"method": "r²SCAN", "surface_cells_of_wire_and_partner": [14, 10], "angle_between_their_shortest_lattice_vectors_deg": 10.2, "wire_strain_percent": 0, "partner_principal_strains_percent": [3.1, -2.7], "wire_thickness_A": 14.7, "partner_thickness_A": 9.2, "wire_atoms_in_a_full_layer": 14, "wire_atoms_added_at_the_interface": 0, "wires_outer_layers": [{"atoms": 14, "spacing_from_the_partners_first_layer_A": 2.31}], "pairs_across_the_interface": {"Cu-Ta": {"shortest_A": 2.53, "within_3.62_A": {"pairs_per_nm2": 58.1, "mean_A": 2.99}}}, "work_of_separation_J_m2": 3.49, "work_of_parting_one_layer_within_the_wire_J_m2": 3.08, "found_by": "learned potentials' searches over translations and the number of the wire's atoms, with the lowest forms relaxed in r²SCAN. The orientation and termination were chosen, and the interface was kept sharp."}, "doubts": ["Some of these results are doubtful; see the notes after them."], "in_the_perfect_crystal": [{"defect": "Ar on a site", "searched": {"PET-MAD": {"starts": 5, "forms": 1}, "r²SCAN": {"forms": 1}}, "forms": [{"form": "A", "Ar": {"neighbours_A": {"Cu": [2.67, 2.67, 2.67, 2.67, 2.67, 2.67, 2.67, 2.67, 2.67, 2.67, 2.67, 2.67]}, "next_atom_beyond_those_A": 3.57, "Voronoi_volume_A3": 13.4, "from_the_nearest_Cu_site_A": 0.01, "Bader_charge_e": -0.15}, "over_the_lowest_form_eV": {"r²SCAN": 0.0}}], "lowest_form_over_the_lowest_state_of_Ar_here_eV": {"r²SCAN": 0.01, "PBEsol": 0.0, "RPBE": 0.03}}, {"defect": "Ar in place of Cu, with one Cu vacancy", "searched": {"PET-MAD": {"starts": 20, "forms": 5, "paths": 7}, "r²SCAN": {"forms": 2, "paths": 1}}, "forms": [{"form": "A", "Ar": {"neighbours_A": {"Cu": [2.44, 2.44, 2.44, 2.44]}, "next_atom_beyond_those_A": 2.89, "Voronoi_volume_A3": 16.1, "from_the_nearest_Cu_site_A": 1.26, "Bader_charge_e": -0.11}, "emptiest_Cu_site_before_it_was_emptied": {"neighbours_A": {"Cu": [2.53, 2.53, 2.53, 2.53, 2.53, 2.53, 2.53, 2.53, 2.53, 2.53, 2.53, 2.53]}, "next_atom_beyond_those_A": 3.58, "Voronoi_volume_A3": 11.4}, "nearest_atom_to_that_site_now_A": 1.27, "Ar_to_that_A": 1.27, "over_the_lowest_form_eV": {"r²SCAN": 0.0}}, {"form": "B", "Ar": {"neighbours_A": {"Cu": [2.66, 2.66, 2.66, 2.66, 2.67, 2.67, 2.67, 2.67, 2.68, 2.68, 2.7, 2.7]}, "next_atom_beyond_those_A": 3.56, "Voronoi_volume_A3": 13.5, "from_the_nearest_Cu_site_A": 0.01, "Bader_charge_e": -0.15}, "emptiest_Cu_site_before_it_was_emptied": {"neighbours_A": {"Cu": [2.53, 2.53, 2.53, 2.53, 2.53, 2.53, 2.53, 2.53, 2.53, 2.53, 2.53, 2.53]}, "next_atom_beyond_those_A": 3.58, "Voronoi_volume_A3": 11.4}, "nearest_atom_to_that_site_now_A": 2.37, "Ar_to_that_A": 4.37, "over_the_lowest_form_eV": {"r²SCAN": 1.13}}], "lowest_form_over_the_lowest_state_of_Ar_here_eV": {"r²SCAN": 0.0, "PBEsol": 0.14, "RPBE": 0.0}, "main_hops": [{"hop": 1, "between_forms": ["A", "B"], "atoms_that_move_A": [["Cu", 2.38], ["Ar", 1.26]], "Ar_at_the_top": {"neighbours_A": {"Cu": [2.51, 2.53, 2.57, 2.64, 2.66, 2.73, 2.78, 2.8, 2.81, 2.83, 2.87, 2.93]}, "next_atom_beyond_those_A": 3.3, "Voronoi_volume_A3": 14.1, "Bader_charge_e": -0.14}, "top_over_its_two_ends_eV": {"r²SCAN": [1.31, 0.18]}, "top_over_the_lowest_form_eV": {"r²SCAN": 1.31}}], "lowest_route_in_any_direction": {"hops_in_a_repeat": 4, "repeat_A": 2.53, "highest_hop": 1, "migration_barrier_eV": {"r²SCAN": 1.31, "PBEsol": 1.3, "RPBE": 1.14}}}, {"defect": "Ar as an interstitial, or on a site beside an interstitial Cu atom", "not_calculated": "The learned potential put this defect's forms, and any routes that it found, over 1 eV above another's."}], "at_the_interface": [{"defect": "Ar on a site", "searched": {"PET-MAD": {"starts": 44, "forms": 28}, "r²SCAN": {"forms": 2}}, "forms": [{"form": "A", "Ar": {"height_A": -2.84, "neighbours_A": {"Cu": [2.56, 2.63, 2.67, 2.67, 2.68, 2.7, 2.7, 2.71, 2.73, 2.91, 2.94, 3.0]}, "next_atom_beyond_those_A": 3.33, "Voronoi_volume_A3": 14.3, "from_the_nearest_Cu_site_A": 0.28, "Bader_charge_e": -0.14}, "over_the_lowest_form_eV": {"r²SCAN": 0.0}}, {"form": "B", "Ar": {"height_A": -2.88, "neighbours_A": {"Cu": [2.6, 2.65, 2.66, 2.67, 2.67, 2.67, 2.7, 2.7, 2.75, 2.9, 2.91, 2.96]}, "next_atom_beyond_those_A": 3.36, "Voronoi_volume_A3": 14.3, "from_the_nearest_Cu_site_A": 0.3, "Bader_charge_e": -0.14}, "over_the_lowest_form_eV": {"r²SCAN": 0.04}}], "lowest_form_over_the_lowest_state_of_Ar_here_eV": {"r²SCAN": 0.26, "PBEsol": 0.23, "RPBE": 0.0}}, {"defect": "Ar in place of Cu, with one Cu vacancy", "searched": {"PET-MAD": {"starts": 292, "forms": 123, "paths": 178}, "r²SCAN": {"forms": 19, "paths": 19, "further_tops_looked_at": 11}}, "forms": [{"form": "A", "Ar": {"height_A": -1.05, "neighbours_A": {"Cu": [2.46, 2.47, 2.55], "Ta": [2.62, 2.65]}, "next_atom_beyond_those_A": 2.98, "Voronoi_volume_A3": 16.7, "from_the_nearest_Cu_site_A": 1.23, "Bader_charge_e": -0.19}, "emptiest_Cu_site_before_it_was_emptied": {"height_A": -1.41, "neighbours_A": {"Cu": [2.42, 2.44, 2.44, 2.45, 2.47, 2.48, 2.49, 2.5, 2.63], "Ta": [2.54]}, "next_atom_beyond_those_A": 3.35, "Voronoi_volume_A3": 11.9}, "nearest_atom_to_that_site_now_A": 1.36, "Ar_to_that_A": 1.36, "over_the_lowest_form_eV": {"r²SCAN": 0.0}}, {"form": "B", "Ar": {"height_A": -3.09, "neighbours_A": {"Cu": [2.4, 2.47, 2.59, 2.62, 2.74, 2.85, 2.87]}, "next_atom_beyond_those_A": 3.05, "Voronoi_volume_A3": 16.5, "from_the_nearest_Cu_site_A": 1.03, "Bader_charge_e": -0.11}, "emptiest_Cu_site_before_it_was_emptied": {"height_A": -3.29, "neighbours_A": {"Cu": [2.45, 2.48, 2.51, 2.51, 2.53, 2.53, 2.54, 2.54, 2.54, 2.54, 2.6, 2.64]}, "next_atom_beyond_those_A": 3.49, "Voronoi_volume_A3": 11.5}, "nearest_atom_to_that_site_now_A": 1.49, "Ar_to_that_A": 1.49, "over_the_lowest_form_eV": {"r²SCAN": 0.48}}, {"form": "C", "Ar": {"height_A": -3.16, "neighbours_A": {"Cu": [2.42, 2.51, 2.51, 2.52]}, "next_atom_beyond_those_A": 2.9, "Voronoi_volume_A3": 16.4, "from_the_nearest_Cu_site_A": 1.04, "Bader_charge_e": -0.11}, "emptiest_Cu_site_before_it_was_emptied": {"height_A": -3.39, "neighbours_A": {"Cu": [2.45, 2.45, 2.46, 2.48, 2.48, 2.49, 2.53, 2.54, 2.56, 2.56, 2.59, 2.66]}, "next_atom_beyond_those_A": 3.44, "Voronoi_volume_A3": 11.3}, "nearest_atom_to_that_site_now_A": 1.55, "Ar_to_that_A": 1.55, "over_the_lowest_form_eV": {"r²SCAN": 0.54}}], "lowest_form_over_the_lowest_state_of_Ar_here_eV": {"r²SCAN": 0.0, "PBEsol": 0.0, "RPBE": 0.05}, "main_hops": [{"hop": 1, "between_forms": ["one that isn't listed", "one that isn't listed"], "atoms_that_move_A": [["Cu", 3.25], ["Ar", 1.02]], "Ar_at_the_top": {"height_A": -3.39, "neighbours_A": {"Cu": [2.31, 2.53, 2.64, 2.64, 2.65, 2.65, 2.69, 2.72, 2.73, 2.75, 2.77]}, "next_atom_beyond_those_A": 3.41, "Voronoi_volume_A3": 13.4, "Bader_charge_e": -0.16}, "top_over_the_lowest_form_eV": {"r²SCAN": 1.84}}, {"hop": 2, "between_forms": ["one that isn't listed", "one that isn't listed"], "atoms_that_move_A": [["Cu", 2.81], ["Ar", 1.4]], "Ar_at_the_top": {"height_A": -3.19, "neighbours_A": {"Cu": [2.27, 2.55, 2.58, 2.65, 2.75, 2.78, 2.83, 2.87, 2.9, 2.92, 2.93]}, "next_atom_beyond_those_A": 3.27, "Voronoi_volume_A3": 14.6, "Bader_charge_e": -0.14}, "top_over_the_lowest_form_eV": {"r²SCAN": 1.87}}, {"hop": 3, "between_forms": ["B", "C"], "atoms_that_move_A": [["Cu", 2.83], ["Ar", 1.49]], "Ar_at_the_top": {"height_A": -3.04, "neighbours_A": {"Cu": [2.27, 2.63, 2.64, 2.66, 2.74, 2.83, 2.86, 2.89, 2.95, 2.99, 3.01, 3.08]}, "next_atom_beyond_those_A": 3.41, "Voronoi_volume_A3": 15.2, "Bader_charge_e": -0.12}, "top_over_its_two_ends_eV": {"r²SCAN": [1.43, 1.37]}, "top_over_the_lowest_form_eV": {"r²SCAN": 1.91}}], "lowest_route_along_[-101]": {"hops_in_a_repeat": 12, "repeat_A": {"[-101]": 2.53, "[1-21]": 8.76}, "highest_hop": 3, "migration_barrier_eV": {"r²SCAN": 1.91, "PBEsol": 2.0, "RPBE": 1.43}}, "lowest_route_along_[1-21]": {"hops_in_a_repeat": 12, "repeat_A": {"[-101]": 2.53, "[1-21]": 8.76}, "highest_hop": 3, "migration_barrier_eV": {"r²SCAN": 1.91, "PBEsol": 2.0, "RPBE": 1.43}}}, {"defect": "Ar as an interstitial, or on a site beside an interstitial Cu atom", "searched": {"PET-MAD": {"starts": 322, "forms": 116, "paths": 678}, "r²SCAN": {"forms": 23, "paths": 17, "further_tops_looked_at": 48}}, "forms": [{"form": "A", "Ar": {"height_A": -2.62, "neighbours_A": {"Cu": [2.7, 2.71, 2.72, 2.75, 2.79, 2.8, 2.82, 2.85, 2.87, 2.93, 3.01, 3.06, 3.1, 3.1, 3.18]}, "next_atom_beyond_those_A": 3.77, "Voronoi_volume_A3": 15.8, "from_the_nearest_Cu_site_A": 0.54, "Bader_charge_e": -0.12}, "Cu_atom_farthest_off_a_site": {"height_A": -1.48, "neighbours_A": {"Cu": [2.28, 2.31, 2.32, 2.42, 2.44, 2.46, 2.47, 2.53, 2.54], "Ta": [2.74]}, "next_atom_beyond_those_A": 3.34, "Voronoi_volume_A3": 11.3, "from_the_nearest_Cu_site_A": 1.3}, "Ar_to_that_A": 4.03, "host_atoms_well_off_their_sites": 6, "over_the_lowest_form_eV": {"r²SCAN": 0.0}}, {"form": "B", "Ar": {"height_A": -2.63, "neighbours_A": {"Cu": [2.63, 2.65, 2.72, 2.75, 2.75, 2.81, 2.81, 2.86, 2.87, 2.93, 3.04, 3.05, 3.09, 3.11, 3.21]}, "next_atom_beyond_those_A": 3.86, "Voronoi_volume_A3": 15.6, "from_the_nearest_Cu_site_A": 0.55, "Bader_charge_e": -0.12}, "Cu_atom_farthest_off_a_site": {"height_A": -0.75, "neighbours_A": {"Cu": [2.29, 2.3, 2.31, 2.47, 2.65, 2.65, 2.72], "Ta": [2.53, 2.74, 2.82]}, "next_atom_beyond_those_A": 3.1, "Voronoi_volume_A3": 12.4, "from_the_nearest_Cu_site_A": 1.29}, "Ar_to_that_A": 4.68, "host_atoms_well_off_their_sites": 5, "over_the_lowest_form_eV": {"r²SCAN": 0.08}}, {"form": "C", "Ar": {"height_A": -1.87, "neighbours_A": {"Cu": [2.26, 2.27, 2.29, 2.45, 2.53, 2.61]}, "next_atom_beyond_those_A": 2.83, "Voronoi_volume_A3": 13.0, "from_the_nearest_Cu_site_A": 1.21, "Bader_charge_e": -0.18}, "host_atoms_well_off_their_sites": 1, "over_the_lowest_form_eV": {"r²SCAN": 0.53}}, {"form": "D", "Ar": {"height_A": -1.88, "neighbours_A": {"Cu": [2.21, 2.24, 2.29, 2.51, 2.67, 2.68, 2.74]}, "next_atom_beyond_those_A": 2.89, "Voronoi_volume_A3": 13.1, "from_the_nearest_Cu_site_A": 1.17, "Bader_charge_e": -0.17}, "host_atoms_well_off_their_sites": 1, "over_the_lowest_form_eV": {"r²SCAN": 0.59}}], "lowest_form_over_the_lowest_state_of_Ar_here_eV": {"r²SCAN": 1.99, "PBEsol": 2.04, "RPBE": 1.22}, "main_hops": [{"hop": 1, "between_forms": ["D", "C"], "atoms_that_move_A": [["Ar", 5.63], ["Cu", 1.17], ["Cu", 1.07]], "Ar_at_the_top": {"height_A": -1.81, "neighbours_A": {"Cu": [2.21, 2.32, 2.32, 2.45, 2.53, 2.6, 2.63]}, "next_atom_beyond_those_A": 3.05, "Voronoi_volume_A3": 12.7, "Bader_charge_e": -0.2}, "top_over_its_two_ends_eV": {"r²SCAN": [0.62, 0.68]}, "top_over_the_lowest_form_eV": {"r²SCAN": 1.21}}], "lowest_route_along_[-101]": {"hops_in_a_repeat": 3, "repeat_A": {"[-101]": 7.58, "[1-21]": 4.38}, "highest_hop": 1, "migration_barrier_eV": {"r²SCAN": 1.21, "PBEsol": 1.07, "RPBE": 1.24}}, "lowest_route_along_[1-21]": {"hops_in_a_repeat": 3, "repeat_A": {"[-101]": 7.58, "[1-21]": 4.38}, "highest_hop": 1, "migration_barrier_eV": {"r²SCAN": 1.21, "PBEsol": 1.07, "RPBE": 1.24}}}], "result": {"in the perfect crystal": {"carried_in_r²SCAN_by": "Ar in place of Cu, with one Cu vacancy", "activation_energy_eV": {"r²SCAN": 1.31, "PBEsol": 1.44, "RPBE": 1.14}}, "along [-101]": {"carried_in_r²SCAN_by": "Ar in place of Cu, with one Cu vacancy", "activation_energy_eV": {"r²SCAN": 1.91, "PBEsol": 2.0, "RPBE": 1.48}}, "along [1-21]": {"carried_in_r²SCAN_by": "Ar in place of Cu, with one Cu vacancy", "activation_energy_eV": {"r²SCAN": 1.91, "PBEsol": 2.0, "RPBE": 1.48}}, "segregation_energy_eV_negative_if_bound": {"r²SCAN": -0.79, "PBEsol": -0.73, "RPBE": -0.68}, "easiest_top_over_the_lowest_state_in_the_perfect_crystal_eV": {"r²SCAN": 1.12, "PBEsol": 1.27, "RPBE": 0.79}, "easiest_direction_less_the_perfect_crystal_eV": {"r²SCAN": 0.6, "PBEsol": 0.56, "RPBE": 0.33}, "agreement": "The methods agree on the sign. In r²SCAN, PBEsol and RPBE the activation energy is higher along the interface. They span 0.27 eV, or 45% of the largest.", "with_the_segregation_energy_counted": {"about": "That difference plus the segregation energy is the change in the activation energy of the flux of Ar, while it's dilute and in equilibrium with the perfect crystal. A strongly bound one soon fills its sites, and then gains less.", "easiest_direction_less_the_perfect_crystal_eV": {"r²SCAN": -0.19, "PBEsol": -0.17, "RPBE": -0.35}, "agreement": "The methods agree on the sign. In r²SCAN, PBEsol and RPBE that flux has a lower activation energy along the interface. They span 0.18 eV, or 51% of the largest."}, "log10_rates": {"about": "The common logarithm of (kT/h) exp(−E/kT), per second, with that activation energy as E. The prefactor is assumed, and entropies and correlation are left out, so it may be off by a few powers of ten.", "at_100_C": {"easiest direction": {"r²SCAN": -12.9, "PBEsol": -14.1, "RPBE": -7.1, "spread": 7.0}, "perfect crystal": {"r²SCAN": -4.8, "PBEsol": -6.6, "RPBE": -2.5, "spread": 4.1}}, "at_400_C": {"easiest direction": {"r²SCAN": -1.2, "PBEsol": -1.8, "RPBE": 2.1, "spread": 3.9}, "perfect crystal": {"r²SCAN": 3.3, "PBEsol": 2.4, "RPBE": 4.6, "spread": 2.2}}}}, "structures": {"of": "Ar in place of Cu, with one Cu vacancy, at the interface, relaxed in r²SCAN", "cell_A": [[7.5846, 4.379, 0.0], [-2.5282, 8.7579, 0.0], [0.9129, 1.7468, 23.9855]], "interface_at_z_A": 11.99, "symbols": "Ta Ta Ta Ta Ta Ta Ta Ta Ta Ta Cu Cu Cu Cu Cu Cu Cu Cu Cu Cu Cu Cu Cu Cu Ta Ta Ta Ta Ta Ta Ta Ta Ta Ta Ta Ta Ta Ta Ta Ta Ta Ta Ta Ta Ta Ta Ta Ta Ta Ta Ta Ta Ta Ta Cu Cu Cu Cu Cu Cu Cu Cu Cu Cu Cu Cu Cu Cu Cu Cu Cu Cu Cu Cu Cu Cu Cu Cu Cu Cu Cu Cu Cu Cu Cu Cu Cu Cu Cu Cu Cu Cu Cu Cu Cu Cu Cu Cu Cu Cu Cu Cu Cu Cu Cu Cu Cu Cu Cu Cu Cu Cu Cu Cu Cu Cu Cu Cu Cu Cu Cu Cu Cu Cu Cu Cu Cu Cu Cu Cu Cu Cu Cu Cu Cu Cu Ar", "lowest_form_A": [[3.62, 4.77, 20.0], [0.04, 10.9, 20.0], [2.33, 9.19, 20.1], [1.36, 6.51, 20.11], [0.34, 3.87, 20.05], [6.9, 5.65, 20.02], [3.34, 11.82, 20.03], [-0.98, 8.27, 20.04], [5.62, 10.02, 20.08], [4.63, 7.39, 20.05], [4.9, 8.84, 22.41], [6.29, 11.15, 22.4], [5.03, 13.2, 22.3], [6.22, 6.82, 22.32], [1.11, 6.77, 22.62], [0.08, 9.01, 22.3], [1.11, 2.26, 22.24], [7.39, 9.02, 22.46], [2.48, 8.84, 22.6], [1.38, 11.19, 22.22], [2.27, 4.45, 22.22], [3.82, 10.99, 22.42], [5.09, 4.63, 22.24], [3.55, 6.62, 22.31], [6.26, 7.89, 13.15], [5.32, 5.33, 13.07], [5.06, 12.21, 13.18], [4.0, 9.6, 13.18], [2.97, 6.94, 13.18], [1.9, 4.35, 13.16], [0.96, 1.72, 13.08], [1.68, 11.21, 13.09], [0.71, 8.68, 13.17], [-0.31, 6.09, 13.18], [0.32, 3.91, 15.45], [6.89, 5.66, 15.39], [-0.94, 8.27, 15.46], [5.62, 10.03, 15.48], [4.62, 7.4, 15.45], [3.63, 4.78, 15.38], [0.08, 10.89, 15.39], [3.34, 11.78, 15.4], [2.35, 9.15, 15.47], [1.34, 6.52, 15.48], [1.97, 4.34, 17.73], [0.96, 1.71, 17.72], [0.7, 8.71, 17.77], [-0.31, 6.08, 17.81], [6.26, 7.83, 17.76], [5.24, 5.21, 17.71], [1.7, 11.34, 17.72], [5.0, 12.22, 17.75], [3.98, 9.6, 17.8], [2.97, 6.97, 17.78], [5.32, 6.42, 0.51], [-1.02, 4.24, 0.59], [5.36, 10.84, 0.45], [6.59, 4.24, 0.39], [1.53, 4.21, 0.5], [0.25, 6.47, 0.6], [-0.97, 8.68, 0.38], [0.26, 2.05, 0.42], [2.81, 6.39, 0.56], [1.54, 8.65, 0.5], [2.81, 2.09, 0.34], [4.08, 8.6, 0.52], [2.81, 10.82, 0.42], [4.07, 4.25, 0.4], [6.61, 5.71, 2.51], [0.28, 3.51, 2.57], [-1.02, 5.72, 2.6], [5.34, 12.3, 2.49], [2.82, 3.52, 2.5], [1.52, 5.7, 2.59], [0.26, 7.93, 2.57], [1.56, 1.35, 2.48], [4.07, 5.69, 2.56], [2.79, 7.89, 2.57], [1.54, 10.11, 2.51], [5.31, 7.88, 2.6], [4.06, 10.09, 2.52], [5.35, 3.53, 2.49], [1.52, 7.17, 4.63], [2.8, 9.35, 4.6], [4.08, 2.8, 4.57], [2.8, 4.98, 4.61], [5.3, 9.35, 4.64], [4.07, 11.55, 4.57], [5.34, 4.98, 4.58], [4.05, 7.16, 4.63], [-1.01, 7.18, 4.62], [0.3, 0.62, 4.56], [6.59, 7.17, 4.61], [0.28, 9.37, 4.61], [1.56, 2.8, 4.58], [0.25, 4.98, 4.63], [2.77, 6.44, 6.68], [4.05, 8.6, 6.71], [2.8, 10.78, 6.62], [4.07, 4.26, 6.63], [6.58, 8.64, 6.7], [5.31, 10.81, 6.7], [6.63, 4.26, 6.59], [5.33, 6.44, 6.66], [0.24, 6.45, 6.7], [-0.99, 8.64, 6.68], [0.29, 2.08, 6.64], [1.54, 8.62, 6.7], [2.81, 2.07, 6.67], [1.52, 4.26, 6.65], [4.07, 5.76, 8.7], [5.36, 7.88, 8.78], [4.04, 10.02, 8.77], [2.86, 12.23, 8.52], [0.28, 3.52, 8.73], [-0.99, 5.72, 8.79], [5.32, 12.26, 8.74], [6.59, 5.68, 8.67], [1.5, 5.73, 8.74], [0.26, 7.94, 8.78], [1.51, 1.36, 8.73], [2.8, 7.87, 8.87], [1.54, 10.1, 8.75], [2.79, 3.56, 8.67], [6.71, 7.0, 10.77], [5.49, 9.31, 10.92], [4.2, 11.26, 10.85], [1.66, 2.91, 10.79], [0.3, 4.9, 10.87], [-1.0, 7.26, 10.88], [5.25, 13.65, 10.81], [2.71, 5.32, 10.8], [1.38, 7.23, 10.95], [0.2, 9.54, 10.8], [4.26, 7.24, 10.94], [2.66, 9.3, 10.96], [2.16, 12.64, 10.94]], "top_of_the_easiest_route_A": [[3.62, 4.77, 20.0], [0.04, 10.9, 20.0], [2.33, 9.19, 20.1], [1.36, 6.51, 20.11], [0.34, 3.87, 20.05], [6.9, 5.65, 20.02], [3.34, 11.82, 20.03], [-0.98, 8.27, 20.04], [5.62, 10.02, 20.08], [4.63, 7.39, 20.05], [4.9, 8.84, 22.41], [6.29, 11.15, 22.4], [5.03, 13.2, 22.3], [6.22, 6.82, 22.32], [1.11, 6.77, 22.62], [0.08, 9.01, 22.3], [1.11, 2.26, 22.24], [7.39, 9.02, 22.46], [2.48, 8.84, 22.6], [1.38, 11.19, 22.22], [2.27, 4.45, 22.22], [3.82, 10.99, 22.42], [5.09, 4.63, 22.24], [3.55, 6.62, 22.31], [6.33, 7.83, 13.09], [5.28, 5.2, 12.95], [5.05, 12.19, 13.24], [4.09, 9.51, 13.26], [2.9, 6.9, 13.17], [1.96, 4.27, 13.1], [0.95, 1.66, 13.12], [1.9, 11.28, 13.28], [0.7, 8.7, 13.23], [-0.27, 6.08, 13.19], [0.35, 3.87, 15.43], [6.89, 5.64, 15.4], [-0.92, 8.26, 15.49], [5.68, 9.99, 15.5], [4.64, 7.36, 15.42], [3.63, 4.75, 15.36], [0.09, 10.88, 15.44], [3.41, 11.76, 15.5], [2.38, 9.11, 15.51], [1.35, 6.48, 15.48], [1.98, 4.33, 17.73], [0.96, 1.7, 17.73], [0.71, 8.7, 17.8], [-0.29, 6.06, 17.81], [6.27, 7.82, 17.75], [5.24, 5.21, 17.71], [1.72, 11.34, 17.75], [5.01, 12.21, 17.77], [4.0, 9.58, 17.82], [2.98, 6.96, 17.77], [5.29, 6.44, 0.5], [-1.05, 4.27, 0.58], [5.34, 10.87, 0.44], [6.58, 4.26, 0.38], [1.51, 4.23, 0.5], [0.24, 6.48, 0.59], [-0.98, 8.7, 0.36], [0.23, 2.07, 0.41], [2.8, 6.4, 0.56], [1.52, 8.67, 0.48], [2.8, 2.12, 0.32], [4.06, 8.62, 0.5], [2.8, 10.84, 0.4], [4.05, 4.27, 0.39], [6.58, 5.74, 2.51], [0.23, 3.55, 2.54], [-1.05, 5.75, 2.58], [5.33, 12.34, 2.46], [2.79, 3.56, 2.48], [1.49, 5.72, 2.58], [0.24, 7.96, 2.54], [1.53, 1.39, 2.45], [4.04, 5.72, 2.56], [2.76, 7.92, 2.54], [1.51, 10.15, 2.47], [5.27, 7.92, 2.58], [4.03, 10.13, 2.49], [5.32, 3.57, 2.46], [1.48, 7.2, 4.59], [2.75, 9.39, 4.54], [4.02, 2.87, 4.51], [2.76, 5.03, 4.62], [5.25, 9.42, 4.61], [4.06, 11.62, 4.5], [5.3, 5.03, 4.6], [4.0, 7.21, 4.62], [-1.03, 7.23, 4.6], [0.26, 0.67, 4.55], [6.54, 7.22, 4.59], [0.24, 9.43, 4.55], [1.49, 2.86, 4.54], [0.21, 5.02, 4.62], [2.71, 6.5, 6.68], [3.97, 8.71, 6.69], [2.77, 10.9, 6.43], [4.03, 4.3, 6.67], [6.49, 8.72, 6.65], [5.25, 10.9, 6.68], [6.57, 4.28, 6.64], [5.27, 6.52, 6.64], [0.18, 6.5, 6.68], [-0.99, 8.74, 6.63], [0.2, 2.13, 6.6], [1.48, 8.66, 6.59], [2.74, 2.17, 6.56], [1.47, 4.31, 6.65], [3.99, 5.79, 8.65], [5.2, 8.0, 8.7], [3.81, 11.44, 8.66], [0.08, 3.61, 8.66], [-1.21, 5.81, 8.76], [5.63, 12.63, 8.8], [6.48, 5.67, 8.62], [1.36, 5.75, 8.77], [0.31, 7.9, 8.76], [1.48, 1.6, 8.63], [2.74, 7.79, 8.85], [2.65, 3.73, 8.74], [5.06, 4.57, 10.34], [6.34, 7.0, 10.64], [5.19, 9.37, 10.85], [3.69, 11.39, 11.2], [1.15, 2.8, 10.74], [0.07, 4.9, 10.84], [-1.28, 7.14, 10.9], [4.88, 13.64, 10.93], [2.74, 5.15, 10.79], [1.24, 7.08, 10.97], [-0.25, 9.31, 10.84], [4.03, 7.22, 10.88], [2.46, 9.16, 11.29], [0.93, 11.57, 11.05], [1.88, 10.28, 8.96]]}, "notes_on_the_results": {"doubts": ["For Ar as an interstitial, or on a site beside an interstitial Cu atom, at the interface: its highest hop along [-101] moves 3 atoms at once, by 7.9 Å in all, in a cell only 8.8 Å wide, so its barrier may depend on that width.", "For Ar as an interstitial, or on a site beside an interstitial Cu atom, at the interface: its highest hop along [1-21] moves 3 atoms at once, by 7.9 Å in all, in a cell only 8.8 Å wide, so its barrier may depend on that width."]}, "run_times": ["search for forms and paths on the learned potential PET-MAD, 43 runs (107 to 139 atoms): 1 to 4,745 s each on 8 vCPUs (AMD EPYC, AMD EPYC 9755, Intel Xeon).", "search for forms and paths on the learned potential PET-MAD, 4 runs (137 to 139 atoms): 43 to 6,710 s each on 16 vCPUs (AMD EPYC, AMD EPYC 9755).", "force constants on the learned potential PET-MAD, from which DFT's optimiser starts, 27 runs (137 to 139 atoms): 38 to 357 s each on 8 vCPUs (AMD EPYC, AMD EPYC 9755, Intel Xeon).", "r²SCAN relaxations of forms, paths and saddles in the DFT code, 41 runs (137 to 139 atoms): 13 to 393 s each on one H100.", "r²SCAN single point, with a search for lower electronic states, in the DFT code, 17 runs (107 to 139 atoms): 32 to 73 s each on one H100.", "PBEsol stresses of the perfect crystal, for its lattice, in the DFT code (1 atoms): 4 s on 16 vCPUs (AMD EPYC).", "PBEsol single point, with a search for lower electronic states, in the DFT code, 7 runs (137 to 139 atoms): 26 to 42 s each on one H100.", "RPBE stresses of the perfect crystal, for its lattice, in the DFT code (1 atoms): 5 s on 16 vCPUs (AMD EPYC).", "RPBE single point, with a search for lower electronic states, in the DFT code, 7 runs (137 to 139 atoms): 30 to 41 s each on one H100.", "r²SCAN single point, with a search for lower electronic states, in the DFT code (138 atoms): 64 s on one H200.", "PBEsol single point, with a search for lower electronic states, in the DFT code (138 atoms): 25 s on one H200.", "RPBE single point, with a search for lower electronic states, in the DFT code (138 atoms): 27 s on one H200.", "r²SCAN relaxations of forms, paths and saddles in the DFT code, 4 runs (107 to 108 atoms): 208 to 476 s each on 8 vCPUs (AMD EPYC 9755).", "PBEsol single point, with a search for lower electronic states, in the DFT code, 4 runs (107 to 108 atoms): 311 to 699 s each on 8 vCPUs (AMD EPYC, AMD EPYC 9755).", "RPBE single point, with a search for lower electronic states, in the DFT code, 4 runs (107 to 108 atoms): 339 to 741 s each on 8 vCPUs (AMD EPYC, AMD EPYC 9755).", "r²SCAN single point, with a search for lower electronic states, in the DFT code (108 atoms): 371 s on 16 vCPUs (AMD EPYC)."]}